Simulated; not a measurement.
{"formula": "La2TmInO6", "space_group": "P2_1/c", "property": "refractive index and optical absorption", "method": {"name": "r²SCAN by independent particles, moved to HSE06's gap, without excitons, local fields, phonons or spin–orbit coupling", "program": "our DFT code", "known_error": "We have no test with 4f electrons held in the core, and in our tests on 54 other crystals with direct gaps over 1.2 eV, it missed the refractive index measured below the gap by 3% on average."}, "notes": ["The 4f electrons of Tm are held in the core, so every transition from or to them is missing, and the real crystal can absorb light below these onsets. r²SCAN misplaces the f levels of La, so the transitions from or to them are unreliable.", "Spin–orbit coupling, which is left out, may lower the onsets.", "The remaining notes are on the crystal's structure and ground state.", "Tm is calculated as trivalent, with its 4f electrons held in the core, so their moment and levels are left out. Its PAW file is pslibrary's, regenerated with an added f projector that was set by agreement with VASP.", "Tm's empty 4f level may really lie below the conduction band, and narrow the gap.", "The gap in r²SCAN is usually too narrow, unless a real 4f level lies inside it."], "structure": {"cell": {"a": 5.779, "b": 5.98, "c": 10.111, "beta": 124.54}, "sites": [["La", "4e", 0.266, 0.0509, 0.7508], ["Tm", "2a", 0, 0, 0], ["In", "2d", 0.5, 0, 0.5], ["O", "4e", 0.1344, 0.0477, 0.2515], ["O", "4e", 0.2609, 0.6973, 0.0626], ["O", "4e", 0.3676, 0.1986, 0.0612]], "relaxed_in": "r²SCAN", "starting_structure": "a calculated one from the Alexandria database"}, "values": {"refractive_index_at_long_wavelengths": 2.01, "electronic_permittivity": 4.03, "refractive_index_at_589_nm": 2.04, "refractive_index_at_589_nm_by_polarisation": {"nearly perpendicular to the ab plane": 2.02, "along b": 2.05, "at 4° from a": 2.06}, "birefringence_at_long_wavelengths": 0.04, "birefringence_at_589_nm": 0.043, "abbe_number": 40, "onset_of_direct_absorption_at_1_per_μm_eV": 5.98, "onset_above_band_gap_eV": 0.33, "onset_of_direct_absorption_at_10_per_μm_eV": 6.24, "direct_absorption_at_589_nm_per_μm": 0, "efficiency_of_an_ideal_solar_cell_0.5_μm_thick_by_direct_absorption_percent": 0.0}, "ground_state": {"method": "r²SCAN", "program": "our DFT code", "energy_above_hull_meV_per_atom": 0, "magnetic_order_without_4f_moments": "none"}, "notes_on_the_results": {"notes": ["Every transition is moved up by 0.98 eV, which makes the least direct gap 5.97 eV, as in HSE06. The band gap in HSE06 is 5.65 eV, and without phonons nothing is absorbed between the two.", "The transition across r²SCAN's least direct gap, at Γ, is allowed: its Kane energy 2|p|²/m is 2.30 eV, as a mean over polarisations. Another strong transition lies only 0.04 eV higher, and isn't counted.", "Some polarisation reaches 1 per μm at 5.97 eV, and at 6.10 eV all of them do, a spread of 0.14 eV. The first polarisation lies perpendicular to the ab plane and the last at 3° from a, 89° apart.", "Up to 13 eV, the mean ε₂, smoothed by 0.1 eV, has a peak of 6.0 at 8.7 eV.", "The onsets share the error of HSE06's gap. In our tests on crystals other than halides to which it gave 4 to 6 eV, HSE06 missed 14 measured band gaps by 0.4 eV on average, nearly always too narrow, and 28 edges of absorption by as much, either way."]}, "run_times": {"this_property": ["Our DFT code, HSE06 single point with band energies (20 atoms, 24 k-points, bands at 6 k-points): 2.1 min on 16 vCPUs (AMD EPYC).", "Our DFT code, r²SCAN single point with independent-particle optics (20 atoms, 60 k-points, 202 bands, k·p interpolation between the k-points): 91 s on 4 vCPUs (AMD EPYC).", "Our DFT code, r²SCAN single point with independent-particle optics (20 atoms, 60 k-points, 1 k-point for the optics, 97 empty bands): 23 s on 4 vCPUs (AMD EPYC).", "Together these used 42 vCPU-minutes."]}}